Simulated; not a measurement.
{"formula": "Mn2Rh9Cu", "space_group": "P4/mmm", "property": "electric field gradients and quadrupole couplings", "method": {"name": "r²SCAN", "program": "dft", "known_error": "In our tests on 74 crystals, none a known magnet or with a U, 83 quadrupole couplings lay typically 10% from the measured ones, but small ones can be far off, and in four salts with nearly degenerate d orbitals Fe's Mössbauer splittings were mostly 1.6 to 3 times too large."}, "notes": ["The gradients are for atoms at rest. Vzz is the tensor's principal value of largest size. A coupling is the size of eQVzz/h, for the isotope's tabulated quadrupole moment Q (Stone, IAEA, INDC(NDS)-0833, 2021). A site's number counts its element's sites in the structure's order.", "The remaining notes are on the crystal's structure and ground state.", "r²SCAN can give a metal moments that are too large, or that the real one lacks, and can choose the wrong order."], "caution": "Some of these results are doubtful; see the notes after them.", "values": {"sites": {"Mn": {"Vzz_1e21_V_per_m2": -0.61, "asymmetry": 0.14, "isotope": "55Mn", "quadrupole_coupling_size_MHz": 4.89, "highest_NQR_line_MHz": 1.46}, "Rh1": {"Vzz_1e21_V_per_m2": 2.15, "asymmetry": 0.37}, "Rh2": {"Vzz_1e21_V_per_m2": -1.21, "asymmetry": 0.16}, "Rh3": {"Vzz_1e21_V_per_m2": -0.41, "asymmetry": 0.13}, "Rh4": {"Vzz_1e21_V_per_m2": 0.62, "asymmetry": 0.53}, "Cu": {"Vzz_1e21_V_per_m2": 0.09, "asymmetry": 0.33, "Vzz_axis": "at right angles to c", "isotope": "63Cu", "quadrupole_coupling_size_MHz": 0.482, "highest_NQR_line_MHz": 0.245}}}, "structure": {"cell": {"a": 3.791, "c": 11.326}, "sites": [["Mn", "2g", 0, 0, 0.3318], ["Rh", "1c", 0.5, 0.5, 0], ["Rh", "2e", 0, 0.5, 0.5], ["Rh", "2h", 0.5, 0.5, 0.3328], ["Rh", "4i", 0, 0.5, 0.1656], ["Cu", "1a", 0, 0, 0]], "relaxed_in": "r²SCAN", "starting_structure": "a calculated one from the Alexandria database"}, "ground_state": {"method": "r²SCAN", "program": "dft", "energy_above_hull_meV_per_atom": 43, "magnetic_order": "antiferromagnetic"}, "notes_on_the_results": {"notes": ["At Cu, a coarser mesh of k-points changes the gradient by 28%.", "By Löwdin's projections, Cu's d orbitals hold 9.69 electrons, and dxy + dx²−y² − (dxz + dyz)/2 − dz² is +0.01, with z along the axis of Vzz. These counts move charge from anions to cations, so they compare only between sites with like neighbours, and to about 0.03 electron. A positive imbalance makes Vzz more positive, but uneven p orbitals, which aren't counted, often outweigh it.", "At Mn, Rh1, Rh2, Rh3 and Rh4, a coarser mesh of k-points may change the gradient by up to a quarter, or by 0.04 × 10²¹ V/m² where it is small.", "The gradients are those of the magnetic state, whose order, uneven filling of the orbitals or slight distortion can give a site a gradient or an asymmetry that the structure's symmetry forbids. Where it makes a site's atoms differ, the largest is given. Vzz runs from −1.21 to +0.03 at Rh2 and from +0.27 to +0.62 at Rh4. An NQR line leaves out the hyperfine field of that order, which would split it.", "The remaining notes are on the crystal's structure and ground state.", "In its magnetic order, a distortion strains the crystal by up to 0.3%, which is averaged out in the structure that is given."]}, "run_times": {"this_property": ["r²SCAN single point with electric field gradients, 2 runs (24 atoms, spin-polarised): 2.1 min (320 k-points) and 7.2 min (576 k-points) on 16 vCPUs.", "r²SCAN single point (24 atoms, 320 k-points, spin-polarised): 2.1 min on 16 vCPUs (AMD EPYC).", "Together these used 3.0 vCPU-hours."]}}